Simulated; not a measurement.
{"formula": "ZrS3", "space_group": "P2_1/m", "property": "the optical frequencies, with the atoms that move in each", "method": {"name": "lattice dynamics at Γ, starting from the crystal as relaxed in optB88-vdW", "program": "VASP 6.6.1", "run_in": "optB88-vdW", "as_run": ["VASP calculated the vibrations at Γ from displacements in optB88-vdW, for the relaxed crystal."], "in_general": "The harmonic frequencies at the zone centre of the primitive cell are calculated in the ground state's own method and magnetic order, for a metal or an insulator. They leave out the longitudinal shift, anharmonicity and the rest of the zone, so they can't show that a crystal is stable. Against 15 or more crystals' measurements, r²SCAN's and HSE06's highest frequency was typically 2 or 3% off, more if soft. Our DFT code gives the force constants, or VASP the forces on displaced atoms, from which our own scripts take them. The scripts impose the crystal's symmetry and the acoustic sum rule, and find the modes."}, "notes": ["VASP calculated the vibrations at Γ from displacements in optB88-vdW, for the relaxed crystal."], "structure": {"cell": {"a": 5.168, "b": 3.646, "c": 9.055, "beta": 97.05}, "sites": [["Zr", "2e", 0.2168, 0.25, 0.3452], ["S", "2e", 0.0267, 0.25, 0.828], ["S", "2e", 0.6214, 0.25, 0.8321], ["S", "2e", 0.738, 0.25, 0.4456]], "relaxed_in": "optB88-vdW", "starting_structure": "a calculated one from the Materials Project"}, "values": {"lowest_optical_vibration_at_Γ_in_cm⁻¹": 77, "highest_vibration_at_Γ_without_the_longitudinal_shift_in_cm⁻¹": 499}, "notes_on_the_results": {"notes": ["Optical vibrations at Γ in cm⁻¹, each with the element that has the largest share of its kinetic energy: 77 (78% S), 92 (90% S), 94 (55% Zr), 114 (53% S), 128 (100% S), 134 (100% S), 145 (52% Zr), 210 (100% S), 223 (95% S), 228 (100% S), 230 (60% S), 233 (51% Zr), 264 (76% S), 266 (76% S), 272 (74% S), 290 (59% S), 308 (81% S), 314 (92% S), 337 (73% S), 495 (99% S), 499 (98% S). In a polar crystal these are the transverse frequencies.", "Each element's frequency in cm⁻¹, if one of its atoms moved in every primitive cell, all in step, with the other atoms held, as a root mean square over sites and directions: Zr 194 and S 260. That leaves out the forces between an atom and its own copies, the nearest 3.6 Å away, so an atom that moved alone could be far faster. The root mean square of all the frequencies at Γ, with the three acoustic ones as zero, is 245 cm⁻¹."]}, "run_times": {"this_calculation": ["VASP, optB88-vdW forces in one displaced cell for Γ phonons, 16 runs (8 atoms, 144 k-points): 79 s to 3.7 min each on 16 vCPUs, summing to 33 min."]}}